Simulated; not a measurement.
{"formula": "Sc5Ga2", "space_group": "Ibam", "property": "plasma frequency and Fermi velocity", "method": {"name": "r²SCAN", "program": "The DFT code and BoltzTraP2 26.3.1", "known_error": "In our tests on 28 metals, its plasma frequencies missed the measured ones by 13% in the median and were mostly too high, most of all in the magnets Fe and FeSn, at 1.7 and 2.6 times the measured."}, "notes": ["BoltzTraP2 interpolated the bands from 308 irreducible k-points. The sums over the Fermi surface are at 300 K, without spin–orbit coupling. The plasma frequency is Drude's, unscreened. All electrons are taken to have one mean free path λ, which isn't calculated. Correlations that make electrons heavier are left out.", "These are the figures of the magnetic order that is given, and can change much with that order."], "caution": "The crystal's structure or ground state is in some doubt; see the notes after the results.", "structure": {"cell": {"a": 7.325, "b": 13.664, "c": 5.995}, "sites": [["Sc", "4a", 0, 0, 0.25], ["Sc", "8g", 0, 0.2305, 0.25], ["Sc", "8j", 0.1532, 0.416, 0], ["Ga", "8j", 0.227, 0.6246, 0]], "relaxed_in": "r²SCAN", "starting_structure": "a calculated one from the Alexandria database"}, "values": {"plasma_frequency_eV": 1.84, "rms_fermi_velocity_1e5_m_per_s": 1.76, "resistivity_times_mean_free_path_1e-16_ohm_m2": 27.9, "lowest_plasma_frequency_eV": 1.61, "highest_plasma_frequency_eV": 2.03, "resistivity_times_mean_free_path_along_best_axis_1e-16_ohm_m2": 23.9, "resistivity_times_mean_free_path_along_worst_axis_1e-16_ohm_m2": 33.5, "spin_polarisation_of_current_percent": -2}, "ground_state": {"method": "r²SCAN", "program": "dft", "energy_above_hull_meV_per_atom": 66, "magnetic_order": "ferromagnetic", "kind_of_order_is_decided_in_this_method": false}, "notes_on_the_results": {"notes": ["The plasma frequency is 2.03 eV along c, 1.87 along a and 1.61 along b, with a root mean square of 1.84.", "The resistivity times λ is 23.9 × 10⁻¹⁶ Ω m² along c, 27.8 along a and 33.5 along b, with a harmonic mean of 27.9.", "The mean plasma frequency is 1.29 eV for the majority spin and 1.31 eV for the minority spin, which add in squares. In these sums the two spins have 0.58 and 0.33 states per eV and atom, with root-mean-square velocities of 1.54 and 2.09 × 10⁵ m/s. With one relaxation time, the current's spin polarisation is 2%, in favour of the minority spin.", "The remaining notes are on the crystal's structure and ground state.", "The magnetic order is undecided, since the lowest states are too close to rank with confidence. DFT often gives a metal weak moments that the real one lacks, so this one's may not be real."]}, "run_times": {"this_property": ["r²SCAN single point with band energies, 5 runs (14 atoms, 320 k-points, spin-polarised): from 48 s (bands at 48 k-points) to 2.0 min (bands at 320 k-points) on 16 vCPUs, summing to 6.5 min.", "BoltzTraP2, band interpolation and Boltzmann transport, 3 runs (14 atoms, 21 bands): from 5 s (48 irreducible k-points) to 6 s (308 irreducible k-points) on 4 vCPUs (Intel Xeon), summing to 16 s.", "Together these used 1.8 vCPU-hours."]}}